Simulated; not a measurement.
{"formula": "Ru2MnGa", "space_group": "Fm-3m", "property": "relaxed structure and ground state", "method": {"name": "OFR2", "program": "VASP 6.6.1", "in_general": "The crystal is relaxed with density functional theory in VASP, a plane-wave PAW code, using OFR2, a meta-GGA functional that takes the density's Laplacian in place of the orbitals' kinetic energy, with spin. DFT starts from a learned potential's guess (PET-MAD or PET-OMat) where that lies near the starting structure, and from the starting structure too where the guess goes far. A few collinear magnetic orders are tried wherever a moment survives, and the relaxation keeps the starting symmetry unless such an order lowers it. All this is at 0 K, for perfectly ordered crystals, without zero-point energy, spin–orbit coupling, a Hubbard U or long-range dispersion forces. VASP gives the energies, forces and stresses, and our own optimiser moves the atoms and the cell, with the stress corrected for the finite cutoff. In our tests 14 of 17 magnets with up to four atoms gave a result, for 4 to 38 core-hours each, and most larger ones hadn't after three hours on 16 CPUs. Its stress missed its energy's slope by enough to move the volumes of elemental H, Mn and Fe by 4 to 5%, and its forces on Zr were noisy by up to 0.08 eV/Å. Two elements that it doesn't take here converged in it to energies that seem too low by over 0.1 eV per atom, and a compound could do the same.", "caveats": ["In our tests this functional took one or more elements, which it isn't run on, to energies that seem too low by over 0.1 eV per atom. A compound could do the same."]}, "values": {"volume_Å3_per_atom": 12.96, "density_g_per_cm3": 10.47, "formation_energy_eV_per_atom": -0.29, "band_gap_eV": 0.0, "magnetic_order": "antiferromagnetic", "net_spin_moment_μB_per_formula_unit": 0.0, "largest_atomic_spin_moment_μB": 2.49}, "structure": {"cell": {"a": 5.919}, "sites": [["Ru", "8c", 0.25, 0.25, 0.25], ["Mn", "4a", 0, 0, 0], ["Ga", "4b", 0.5, 0.5, 0.5]], "relaxed_in": "OFR2", "starting_structure": "a calculated one from the Materials Cloud three-dimensional crystals database, as copied in the data set Massive Atomic Diversity", "before_relaxation": {"space_group": "Fm-3m", "cell": {"a": 5.913}, "sites": [["Ru", "8c", 0.25, 0.25, 0.25], ["Mn", "4a", 0, 0, 0], ["Ga", "4b", 0.5, 0.5, 0.5]]}}, "notes_on_the_results": {"notes": ["Relaxed Ru₂MnGa: space group Fm-3m, 4 atoms in the primitive cell, 12.96 Å³ per atom, 10.47 g/cm³", "Neighbours: Ru has 4 Mn at 2.56 Å, 4 Ga at 2.56 Å and 6 Ru at 2.96 Å. Mn has 8 Ru at 2.56 Å and 6 Ga at 2.96 Å. Ga has 8 Ru at 2.56 Å and 6 Mn at 2.96 Å.", "Formation energy: −0.290 eV per atom, from hcp Ru (space group P6_3/mmc), antiferromagnetic γ-Mn (space group I4/mmm, not its usual form) and α-Ga (space group Cmce).", "Magnetism: antiferromagnetic, with no net moment. Spins are opposed in half of the Mn–Mn pairs at 4.19 Å and in all at 5.92 Å. The spins form alternating (111) layers, 3.4 Å apart. The moments within atomic spheres, whose radii are about 0.4 of each atom's shortest bond and so grow with it, are Mn ±2.49 μB.", "This is the lowest state found from eight collinear starts. On the structure relaxed from parallel spins, rougher runs with fewer k-points give the states these energies in meV per Mn, by the share of Mn–Mn pairs that are opposed: this order (half at 4.19 Å and all at 5.92 Å), −33; 2/3 at 4.19 Å and 1/3 at 5.92 Å, −21; 2/3 at 4.19 Å and none at 5.92 Å, −17.6; parallel, 0. With each relaxed and with the full k-points, this state lies 33 meV per Mn below parallel spins. The list leaves out the state without moments, which lies at +1157.", "Band gap (OFR2): none, so it is a metal. The density of states at the Fermi level, averaged over about 0.1 eV, is 0.34 per eV per atom."]}, "run_times": {"this_calculation": ["VASP, OFR2 single point, 12 runs (light settings): from 45 s (4 atoms, 432 k-points) to 7.9 min (8 atoms, 256 k-points, spin-polarised) on 4 vCPUs (AMD EPYC), summing to 39 min.", "VASP, OFR2 single point, 2 runs (spin-polarised): 4.3 min (16 atoms, 128 k-points, light settings) and 18 min (8 atoms, 500 k-points) on 16 vCPUs (AMD EPYC).", "The learned potential PET-OMat, finite-difference Hessian to precondition DFT's relaxation, 3 runs: from 8 s (4 atoms) to 9 s (8 atoms) on 4 vCPUs (AMD EPYC), summing to 25 s.", "VASP, OFR2 relaxation, 3 runs (spin-polarised): from 4.2 min (4 atoms, 7×7×7 k-mesh, 2 steps) to 30 min (8 atoms, 500 k-points, 3 steps) on 16 vCPUs (AMD EPYC), summing to 46 min.", "VASP, OFR2 single point with band energies (8 atoms, 500 k-points, bands at 150 k-points, spin-polarised): 14 min on 16 vCPUs (AMD EPYC).", "Together these used 25 vCPU-hours."]}}